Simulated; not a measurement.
{"formula": "C24H30Cd2N2O10", "space_group": "P-1", "property": "spin–orbit splittings at the band edges", "method": {"name": "r²SCAN with spin–orbit coupling", "program": "dft", "known_error": "In our tests on 11 semiconductors with no atom heavier than tellurium, r²SCAN's split-off energies were typically 5% under the measured ones (in Carrier and Wei, arXiv:cond-mat/0403409), while its gaps are usually too narrow, and its spin splittings have had only one test against measurement (Sakano et al., arXiv:1205.3005)."}, "notes": ["The bands, and so the gap, were made self-consistent with spin–orbit coupling, with no atom moved.", "The crystal has an inversion, which with time reversal keeps every level twofold, so no band's spins are split.", "Coordinates of k are in the reciprocal axes of the conventional cell.", "The remaining notes are on the crystal's structure and ground state.", "The gap in r²SCAN+rVV10 is typically 20 to 30% too narrow, by our tests."], "caution": "The crystal's structure or ground state is in some doubt; see the notes after the results.", "values": {"r²SCAN_gap_without_the_coupling_eV": 4.32, "r²SCAN_gap_with_the_coupling_eV": 4.31, "valence_top_at": "Γ", "conduction_bottom_at": "zone-boundary point k = (0.5, 0, −0.5)", "valence_spin_splitting_meV": 0, "valence_spin_splitting_coefficient_α_eV_Å": 0, "conduction_spin_splitting_meV": 0, "conduction_spin_splitting_coefficient_α_eV_Å": 0}, "structure": {"cell": {"a": 5.774, "b": 9.595, "c": 12.043, "alpha": 106.26, "beta": 108.92, "gamma": 91.7}, "sites": [["N", "2i", 0.0165, -0.0025, 0.3815], ["H", "2i", 0.0417, 0.3745, 0.3085], ["H", "2i", 0.0968, 0.7939, 0.5793], ["H", "2i", 0.038, 0.3758, 0.9437], ["H", "2i", 0.1615, 0.0502, 0.6717], ["H", "2i", 0.1374, 0.792, 0.3776], ["H", "2i", 0.1757, 0.4463, 0.1552], ["H", "2i", 0.2021, 0.8919, 0.9404], ["H", "2i", 0.1858, 0.1891, 0.5272], ["H", "2i", 0.1911, 0.5483, 0.5383], ["H", "2i", 0.3096, 0.8502, 0.8317], ["H", "2i", 0.3281, 0.9414, 0.501], ["H", "2i", 0.4516, 0.4625, 0.5797], ["H", "2i", 0.3221, 0.1911, 0.9448], ["H", "2i", 0.423, 0.6731, -0.0107], ["H", "2i", 0.53, 0.352, 0.7409], ["Cd", "2i", 0.1855, 0.0563, 0.2504], ["C", "2i", -0.0014, 0.1343, 0.4715], ["C", "2i", 0.0215, 0.4917, 0.1782], ["C", "2i", 0.0548, 0.5498, 0.7362], ["C", "2i", 0.0997, 0.4095, 0.878], ["C", "2i", 0.1364, 0.8944, 0.446], ["C", "2i", 0.2554, 0.4945, 0.7073], ["C", "2i", 0.345, 0.5422, 0.6184], ["C", "2i", 0.3024, 0.3536, 0.8512], ["C", "2i", 0.3763, 0.3965, 0.7649], ["C", "2i", 0.4143, 0.8469, 0.1421], ["C", "2i", 0.5036, 0.6907, 0.6706], ["C", "2i", 0.4461, 0.2584, 0.922], ["O", "2i", 0.1965, 0.9106, 0.8628], ["O", "2i", 0.2163, 0.8815, 0.0772], ["O", "2i", 0.4079, 0.2693, 0.4005], ["O", "2i", 0.5469, 0.7692, 0.7806], ["O", "2i", 0.5039, 0.0976, 0.7422]], "relaxed_in": "r²SCAN+rVV10", "starting_structure": "a measured one from the Crystallography Open Database"}, "ground_state": {"method": "r²SCAN+rVV10", "program": "dft", "energy_above_hull_meV_per_atom": 117, "magnetic_order": "none"}, "notes_on_the_results": {"notes": ["Without the coupling, neither edge is a threefold level that lies clear of the other bands, so no split-off energy is given.", "The remaining notes are on the crystal's structure and ground state.", "The crystal's relaxation moved far from the starting structure.", "Its volume ends 7% smaller than in the measured structure from which it began. The calculation leaves out thermal and zero-point expansion."]}, "run_times": {"this_property": ["r²SCAN single point, 2 runs (68 atoms): 9 s (16 k-points) and 25 s (72 k-points) on 16 vCPUs (AMD EPYC).", "r²SCAN single point with band energies, 3 runs (68 atoms, 16 k-points): from 13 s (bands at 15 k-points) to 29 s (bands at 80 k-points) on 16 vCPUs (AMD EPYC), summing to 62 s.", "r²SCAN+SOC single point with band energies (68 atoms, 16 k-points, with a search for the band edges over many further k-points): 46 s on 16 vCPUs (AMD EPYC).", "Together these used 38 vCPU-minutes."]}}